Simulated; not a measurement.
{"property": "capture of carriers at a defect's level", "host": "rock-salt MgO", "formula": "MgO", "space_group": "Fm-3m", "defect": "B on a site of Mg", "symbol": "B_Mg", "level": "(0/-1)", "series": ["Capture at the levels of B_Mg in rock-salt MgO", "Capture at the (0/-1) level of B_Mg in rock-salt MgO, alone and with a neighbouring defect", "Capture at the (0/-1) level of defects on a site of Mg in rock-salt MgO", "Capture at the (0/-1) level of B on a cation's site, in several hosts"], "method": "Every value is calculated by DFT, and not measured, in our plane-wave PAW DFT code. Each is under its method's name: the screened hybrid HSE06; DD-r²SCAN, which is r²SCAN with a share of 1/ε∞ = 0.333 of unscreened exact exchange; the middle-range hybrid HISS; or plain r²SCAN, whose gap is too narrow. The cell has 160 sites, on r²SCAN's lattice, with one mean-value k-point and smooth cutoffs centred on 510 eV (HSE06 and HISS) and 540 eV (DD-r²SCAN and r²SCAN). Each charge's start came from a search of many sites, shapes and spins in r²SCAN and HSE06, on an earlier build. HSE06 relaxed those starts. To find two states that a downhill path joins, one charge's structure is then given the other charge and relaxed. Each method relaxed both states at those spins, and followed each along the line through the minima, with closed shells kept unpolarised. Lower electronic states were searched for at both minima's structures, and not at the other points. The points take a looser SCF tolerance than the default, which moved a test's energy by under 0.2 meV. Where the carrier leaves its orbital on the defect, the difference of the two curves is extended as a straight line. Levels have Kumagai and Oba's correction (Phys. Rev. B 89, 195205), and count from that method's own band edges. The ions beyond the cell are added, as a second vibration that a point charge displaces, to the relaxation energies, Huang–Rhys factors, light, barriers and cross-sections. Cross-sections follow Alkauskas, Yan and Van de Walle (Phys. Rev. B 90, 075202), on each method's anharmonic curves. All take HSE06's electron–phonon coupling with the bands within 26 meV of the edge, uncorrected for the cell's charge, and a point charge's Sommerfeld factor at HSE06's harmonic mean mass. That analysis is by our own code. There is no spin–orbit coupling, dispersion term, vibrational entropy or narrowing of the gap by vibrations.", "lab_check": {"result": "This kind missed most of the marks that were set before it was compared with measurements. Only its levels passed. The figures are HSE06's, mostly for Si, Ge and GaN, and no gate oxide or silicon nitride was checked.", "levels": "Passed in HSE06 and DD-r²SCAN, and missed in the other two. 55 of 57 were found, and missed by 0.13 eV on average (10% of the gap), and by up to 0.67. DD-r²SCAN's missed by 0.13, HISS's by 0.18 and r²SCAN's by 0.28. Differences within a host missed by 0.14 eV, which is 90% of their mean size, though those over 0.2 eV had the right sign in 93% of pairs. The only three in oxides (Ga₂O₃ and ZnO) were all about 0.4 eV too shallow (34 to 71% of their depth). HSE06's gaps of GaN and AlN are 8% too narrow, and the other hybrids' 5 to 16% too wide. Oxides' gaps may be further off.", "relaxation_energies": "Missed. 20 were too large by 0.17 eV on average (53% of the measured mean), as an offset and not a factor, and the other hybrids' were larger still. In GaN about 0.07 eV of that comes from how the measured ones are defined. Changes within a host were good to 28%, and those over 0.1 eV had the right sign in 96% of pairs. Ten phonon energies were 37% too low, largely as they leave out the ions beyond the cell.", "light": "Missed. All 16 energies were too low, by 0.45 eV on average (17%; DD-r²SCAN's missed by 12% and HISS's by 11%) and by up to 1.3 in ZnO, though changes over 0.2 eV within a host all had the right sign. Ten widths in GaN were within 11% on average, but their order was unreliable.", "cross_sections": "Missed badly. 30 of 44 got a value. The 16 that release under three times their relaxation energy were off by a median factor of 10, and by up to 10⁵. The other 14 were off by a median factor of about 6,000, and by up to 10¹⁰ or more, nearly all too low, as were all 7 at attractive centres.", "barriers": "Missed. The cross-sections' own had a value for only 11, which missed by 0.02 eV on average, or as much as their size. Of the 16 classical barriers on the curves, 8 were under 0.1 eV, and the rest were 0.12 to 2.3 eV. So a high barrier or a small cross-section here doesn't show that the real capture is slow."}, "known_error": "A random sample, of 69 levels of 25 defects, was repeated in HSE06 in a cell about twice as large, at one k-point. In gaps over 2 eV the levels moved by 0.3% of the gap on average, the relaxation energies by 1.5% of their mean and the barriers by 5% of theirs. In narrower gaps those were 1.3%, 7% and 27%, the last mostly in a few cases. Cross-sections typically moved under twofold, but at worst by over 10⁵ (in Ge). By the later, fuller set of those repeats, about one in nine distances between the minima, and one in seven Huang–Rhys factors, moved by 10% or more. Searching 26 crossings in all coordinates changed their barriers by about 20% of their mean, and lowered 5 by over 0.1 eV. In a small cell, VASP's HSE06 repeated 172 sums of the two relaxation energies to 0.3% of their mean in the wider gaps, and to 0.5% in the narrower. In one more it ended in another electronic state, and was 55% higher. A barrier that rests on an extended curve is rough. Searching 61 defects again, with three times the random moves, found a lower state at 7 of their 183 stable charges (4%).", "definitions": "Q is the mass-weighted distance along the straight line from the higher charge's minimum (x = 0) to the lower's (x = 1). A charge's relaxation energy is its energy at the other's structure above its own minimum. Its phonon energy is from the cell's curvature along Q about that minimum, and its Huang–Rhys factor counts the phonons in its relaxation. A barrier on the curves is the least classical energy at which the two states meet, with the carrier at its band's edge. Tunnelling or a crossing off the line can make a real activation energy far lower, and a repulsive centre's field adds to it. Marcus's is (released − λ)²/4λ, for the mean relaxation energy λ, where the two are within twofold. A capture is inverted if it releases more than the final charge's relaxation energy. Light's energies are vertical ones, between the level and that band's edge. They're given where they lie in the gap and both charges keep the carrier on the defect, and don't show that it glows. A width is at half height, for a Gaussian. It takes one vibration along the line for all those in the cell, and so is narrower than they would give wherever soft and stiff ones both take part. A cross-section is for direct capture by many phonons alone, into one final structure, and is the coefficient over √(3kT/m), with the density-of-states mass. It leaves out capture through excited or hydrogen-like states, other vibrations, Auger capture and light, so a real one can be far larger. The carrier is taken to be in its band, though many oxides trap holes by themselves. A host's atom between the sites, with an empty site beside it, has sometimes just swung aside by about 1 Å, with its bonds whole. A small v is a vacancy.", "notes_with_values_in_HSE06_unless_they_name_another_method": ["Some of these results are doubtful; see the notes after them."], "band_gap_eV": {"HSE06": 6.54, "DD-r²SCAN": 8.62, "HISS": 7.81, "r²SCAN": 5.69}, "level_above_valence_band_eV": {"HSE06": 6.21, "DD-r²SCAN": 7.47, "HISS": 7.02, "r²SCAN": 5.43}, "distance_between_the_minima_u½Å": {"HSE06": 4.11, "DD-r²SCAN": 4.23, "HISS": 4.16, "r²SCAN": 4.04}, "longest_move_of_an_atom_Å": {"HSE06": 0.63, "DD-r²SCAN": 0.66, "HISS": 0.64, "r²SCAN": 0.63}, "part_of_each_relaxation_energy_from_ions_beyond_the_cell_eV": 0.42, "states": [{"charge": 0, "net_spin_μB": 1, "structure_in_HSE06": "One B lies 0.70 Å from a 6-fold site of Mg, with 3 O at 1.53 Å and 3 Mg at 2.53 Å.", "relaxation_energy_eV": {"HSE06": 2.86, "DD-r²SCAN": 3.09, "HISS": 3.11, "r²SCAN": 2.66}, "phonon_energy_meV": {"HSE06": 76, "DD-r²SCAN": 78, "HISS": 79, "r²SCAN": 73}, "Huang_Rhys_factor": {"HSE06": 37.0, "DD-r²SCAN": 39.0, "HISS": 39.0, "r²SCAN": 35.0}}, {"charge": -1, "net_spin_μB": 0, "structure_in_HSE06": "One B lies 0.69 Å from a 6-fold site of Mg, with 1 O at 1.34 Å.", "relaxation_is_a_rough_one_from_an_extended_curve_in": "HSE06 and r²SCAN", "relaxation_energy_eV": {"HSE06": 1.64, "DD-r²SCAN": 2.07, "HISS": 2.05, "r²SCAN": 1.59}, "phonon_energy_meV": {"HSE06": 48, "DD-r²SCAN": 50, "HISS": 50, "r²SCAN": 48}, "Huang_Rhys_factor": {"HSE06": 30.0, "DD-r²SCAN": 38.0, "HISS": 37.0, "r²SCAN": 29.0}}], "electron_capture": {"reaction": "B_Mg(0) + e⁻ → B_Mg(-1)", "centre": "neutral", "energy_released_eV": {"HSE06": 0.33, "DD-r²SCAN": 1.15, "HISS": 0.79, "r²SCAN": 0.26}, "Marcus's_barrier_eV": {"HSE06": 0.41, "DD-r²SCAN": 0.2, "HISS": 0.31, "r²SCAN": 0.41}, "absorbed_light_that_frees_the_carrier_eV": {"HSE06": 3.19, "DD-r²SCAN": 4.24, "HISS": 3.9, "r²SCAN": 2.92}, "direct_multiphonon_cross_section_at_300_K_cm²": {"HSE06": "under 1e-24", "DD-r²SCAN": 5.8e-19, "HISS": 2.3e-23, "r²SCAN": "under 1e-24"}, "in_HSE06": {"coupling_eV_per_u½Å": 0.098, "coupling_taken_at": "B_Mg(-1)", "Sommerfeld_factor_at_300_K": 1.0}}, "hole_capture": {"reaction": "B_Mg(-1) + h⁺ → B_Mg(0)", "centre": "attractive", "energy_released_eV": {"HSE06": 6.21, "DD-r²SCAN": 7.47, "HISS": 7.02, "r²SCAN": 5.43}, "barrier_on_the_curves_eV": {"HSE06": "not found, as the level stops moving", "DD-r²SCAN": "not found, as the level stops moving", "HISS": "not found, as the level stops moving", "r²SCAN": "over 2.5"}, "Marcus's_barrier_eV": {"HSE06": 1.74, "DD-r²SCAN": 2.32, "HISS": 1.91, "r²SCAN": 1.28}, "emitted_light_eV": {"HSE06": 3.35, "DD-r²SCAN": 4.38, "HISS": 3.91, "r²SCAN": 2.77}, "its_width_at_0_K_eV": {"HSE06": 0.56, "DD-r²SCAN": 0.57, "HISS": 0.57, "r²SCAN": 0.56}, "doubts_on_the_cross_section": "An attractive centre often captures much faster through its hydrogen-like states.", "direct_multiphonon_cross_section_at_300_K_cm²": {"r²SCAN": "under 1e-24"}, "in_HSE06": {"coupling_eV_per_u½Å": 0.065, "coupling_taken_at": "B_Mg(-1)", "Sommerfeld_factor_at_300_K": 15.0}}, "agreement_between_methods": {"the_level_lies": {"in the gap's upper half": "HSE06, DD-r²SCAN, HISS and r²SCAN"}, "the_electron's_capture_is": {"not inverted": "HSE06, DD-r²SCAN, HISS and r²SCAN"}, "the_hole's_capture_is": {"inverted": "HSE06, DD-r²SCAN, HISS and r²SCAN"}, "range_of_λ_among_the_hybrids_as_percent_of_its_mean": 13}, "atoms_in_HSE06": {"orbital_that_takes_the_carrier": "By Löwdin's projections at x = 0.5 and one k-point, which can make like atoms differ, it has 59% on B1 (mostly s), 6% on O3 (mostly p) and 6% on O2 (mostly p), and 2% on the half of the atoms that is furthest from the defect.", "bonds_and_near_distances_that_change_most_Å_from_0_to_-1": ["O3–B1 1.533 → 2.428", "O2–B1 1.533 → 2.423", "Mg2–B1 2.531 → 2.984", "Mg5–O3 2.383 → 1.945", "Mg4–O2 2.380 → 1.944", "O1–B1 1.533 → 1.341"], "columns": "atom | place at x = 0, in Å from the defect's middle | move to x = 1, in Å | moments at x = 0 and 1, in μB | Bader charges likewise", "nearest_atoms": ["B1 | 0.00 0.00 0.00 | -0.40 -0.40 -0.28 | 0.52 0.00 | 1.67 0.85", "O1 | -0.29 -0.30 -1.48 | -0.11 -0.11 -0.15 | 0.06 0.00 | -1.73 -1.83", "O2 | 1.47 -0.30 0.30 | 0.46 -0.11 0.08 | 0.06 0.00 | -1.73 -1.70", "O3 | -0.30 1.48 0.30 | -0.11 0.46 0.08 | 0.06 0.00 | -1.73 -1.70", "Mg1 | 1.77 -0.39 -1.77 | 0.06 -0.01 0.11 | 0.01 0.00 | 1.74 1.74", "Mg2 | 1.77 1.77 0.39 | -0.12 -0.12 0.01 | 0.01 0.00 | 1.74 1.74", "Mg3 | -0.39 1.77 -1.77 | -0.01 0.06 0.11 | 0.01 0.00 | 1.74 1.74", "O4 | -2.70 -0.40 0.40 | -0.03 0.00 -0.03 | 0.04 0.00 | -1.72 -1.70", "O5 | -0.40 -2.70 0.40 | 0.00 -0.04 -0.03 | 0.04 0.00 | -1.72 -1.70", "Mg4 | 3.85 -0.40 0.40 | 0.02 -0.01 0.02 | 0.01 0.00 | 1.74 1.73", "Mg5 | -0.40 3.85 0.39 | -0.01 0.03 0.03 | 0.01 0.00 | 1.74 1.73"]}, "curves_in_HSE06": {"columns": "x | Q in u½Å | the cell's energy in eV above its own minimum, of B_Mg(0) | of B_Mg(-1). Brackets mark a point that the curve leaves out, as one charge's electrons are changing their state there or before it, and a dash one that wasn't obtained.", "points": ["-0.37 | -1.54 | 2.631 | (3.448)", "-0.29 | -1.19 | 1.431 | (2.385)", "-0.20 | -0.83 | 0.625 | (1.703)", "-0.14 | -0.57 | 0.265 | (1.394)", "0.00 | 0.00 | 0.000 | (1.097)", "0.17 | 0.68 | 0.235 | 1.049", "0.33 | 1.37 | 0.707 | 0.995", "0.50 | 2.05 | 1.198 | 0.758", "0.67 | 2.74 | 1.629 | 0.412", "0.83 | 3.42 | 2.021 | 0.118", "1.00 | 4.11 | 2.443 | 0.000", "1.19 | 4.87 | 3.048 | 0.181", "1.33 | 5.48 | 3.702 | 0.623", "1.49 | 6.12 | 4.629 | 1.424", "1.64 | 6.75 | 5.881 | 2.628"]}, "host_crystal": {"primitive_cell_Å": ["2.1019 -2.1019 0.0000", "-2.1019 0.0000 -2.1019", "2.1019 2.1019 0.0000"], "supercell_matrix": [[1, 4, 5], [-1, -2, 3], [3, -2, -1]], "nearest_image_Å": 12.6, "means_over_directions_in_r²SCAN": {"optical_permittivity": 3.01, "static_permittivity": 9.8, "mean_longitudinal_optical_phonon_meV": 89}, "masses_of_one_band_and_valley_in_HSE06": {"electron": {"density_of_states": 0.36, "harmonic_mean": 0.36}, "hole": {"density_of_states": 2.3, "harmonic_mean": 0.86}}}, "notes_on_the_results": {"notes_with_values_in_HSE06_unless_they_name_another_method": ["At the other charge's structure B_Mg(-1) has a lower electronic state than the one whose values are given: by 0.46 eV in DD-r²SCAN (net spin 0 μB) and 0.41 eV in HISS (net spin 0 μB).", "In HSE06, DD-r²SCAN and HISS the level stops moving along the line before it reaches the valence band. An excited state, which an extended curve may follow, or other motions could still take it there, so this doesn't show that holes are captured slowly.", "In HSE06, DD-r²SCAN, HISS and r²SCAN an atom moves by over 0.6 Å, so one straight vibration describes the change only roughly."]}, "run_times": ["HSE06 relaxation and search for lower electronic states in our DFT code, 3 runs (160 atoms): 19 to 29 s each on one H100.", "HSE06 in our DFT code: both charges' relaxations, the points of both curves, and the searches for lower electronic states (160 atoms): 172 s on one H100.", "HSE06 relaxation of the perfect supercell, and band edges in the primitive cell, in our DFT code (160 atoms): 14 s on one H200.", "HSE06 electron–phonon couplings with the band edges in our DFT code (160 atoms): 96 s on one H100.", "DD-r²SCAN in our DFT code: both charges' relaxations, the points of both curves, and the searches for lower electronic states (160 atoms): 230 s on one H100.", "DD-r²SCAN relaxation of the perfect supercell, and band edges in the primitive cell, in our DFT code (160 atoms): 20 s on one H200.", "HISS in our DFT code: both charges' relaxations, the points of both curves, and the searches for lower electronic states (160 atoms): 209 s on one H100.", "HISS relaxation of the perfect supercell, and band edges in the primitive cell, in our DFT code (160 atoms): 35 s on one H200.", "r²SCAN in our DFT code: both charges' relaxations, the points of both curves, and the searches for lower electronic states (160 atoms): 769 s on 32 vCPUs (AMD EPYC 9755).", "r²SCAN relaxation of the perfect supercell, and band edges in the primitive cell, in our DFT code (160 atoms): 13 s on 32 vCPUs (AMD EPYC)."]}